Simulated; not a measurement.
{"formula": "Ba2PdF6", "space_group": "Cmce", "property": "vacancy", "of": {"defect": "Ba vacancy", "charge": 0}, "method": {"name": "r²SCAN supercell, relaxed in a fixed cell", "program": "dft", "known_error": "In 25 pure metals the vacancy's energy was 0.3 eV from the measured one on average and up to 1.1 eV off, and five vacancies other than O's in compounds with a gap were 0.2 to 1.1 eV too low; no alloy or metallic compound was checked, and of magnetic compounds only two oxides, whose O vacancies were 0.3 and 0.9 eV too high."}, "notes": ["Only the neutral defect was calculated, though in a crystal with a gap a charged one may cost less.", "The remaining notes are on the crystal's structure and ground state.", "In our tests on compounds of Rh, Ir, Pd, Pt or Au with oxygen or a halogen, the gap in r²SCAN was typically 30 to 50% narrower than HSE06's, which may itself be too wide."], "values": {"formation_energy_with_its_atom_put_in_its_element_eV": null, "element_as": null, "change_of_net_moment_muB": null}, "structure": {"cell": {"a": 17.09, "b": 6.199, "c": 6.193}, "sites": [["Ba", "8d", 0.3396, 0, 0], ["Pd", "4a", 0, 0, 0], ["F", "8e", 0.25, 0.244, 0.25], ["F", "16g", 0.0825, 0.1581, 0.8416]], "relaxed_in": "r²SCAN", "starting_structure": "a measured one from the Crystallography Open Database"}, "ground_state": {"method": "r²SCAN", "program": "dft", "energy_above_hull_meV_per_atom": 0, "magnetic_order": "none"}, "notes_on_the_results": {"notes": ["Its energy isn't settled. Of the 41 atoms over 5.1 Å away, it moves 3 by more than the 0.5 Å that is allowed. The largest such move is F's 0.63 Å, so the supercell may be too small for it, or the crystal unstable. In a supercell of 72 atoms that repeats every 11.0 Å, the calculation gave 10.14 eV for the vacancy, against bcc Ba (space group Im-3m). That is after 0.68 eV was taken off, by an estimate, for electrons or holes that crowd the bands. A lone vacancy's energy in this crystal may be very different, so nothing here counts as a value. A learned potential (PET-OMat) gave DFT its first guess. Four further starting structures for DFT had a new bond between two of the vacancy's anions. Those gave no clearly lower form."]}, "run_times": {"this_property": ["The learned potential PET-OMat, relaxations of a supercell with a vacancy (71 atoms, 1 defect position): 2.0 min on 16 vCPUs (Intel Xeon).", "r²SCAN relaxation in a fixed cell, 13 runs (6 k-points): from 46 s (72 atoms, 7 steps) to 2.4 min (71 atoms, spin-polarised, 10 steps) on 16 vCPUs (AMD EPYC), summing to 21 min.", "r²SCAN single point, 14 runs (71 atoms): from 24 s (6 k-points) to 69 s (18 k-points) on 16 vCPUs (AMD EPYC), summing to 12 min.", "r²SCAN single point, 2 runs (18 atoms): 14 s (24 k-points) and 23 s (72 k-points) on 4 vCPUs (AMD EPYC).", "Together these used 9.2 vCPU-hours.", "Its runs, timed or not, include those on the perfect crystal, but not any shared ones behind its element's energy."]}}